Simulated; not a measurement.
{"formula": "CaHf2TiN4", "space_group": "Imma", "property": "band gap", "method": {"name": "HSE06, without phonons or spin–orbit coupling", "program": "dft", "known_error": "In our tests HSE06 left no gap in two magnets that are measured to have one of about 1 eV or more."}, "notes": ["The calculation keeps the crystal's symmetry, so it could miss a gap that needs orbitals or charges to order, or atoms to pair."], "caution": "The crystal's structure or ground state is in some doubt; see the notes after the results.", "structure": {"cell": {"a": 6.376, "b": 6.469, "c": 9.062}, "sites": [["Ca", "4c", 0.25, 0.25, 0.25], ["Hf", "4a", 0, 0, 0], ["Hf", "4d", 0.25, 0.25, 0.75], ["Ti", "4b", 0, 0, 0.5], ["N", "8h", 0, 0.0187, 0.7499], ["N", "8i", 0.2496, 0.25, 0.5074]], "relaxed_in": "r²SCAN", "starting_structure": "a calculated one from the Alexandria database"}, "values": {"band_gap_eV": 0.0, "sizes_of_the_largest_moments_within_atomic_spheres_μB": {"Ti": 0.61}}, "ground_state": {"method": "r²SCAN", "program": "dft", "energy_above_hull_meV_per_atom": 102, "band_gap_eV": 0.0, "band_gap_with_spin_orbit_eV": 0.0, "magnetic_order": "antiferromagnetic", "kind_of_order_is_decided_in_this_method": false}, "notes_on_the_results": {"notes": ["The remaining notes are on the crystal's structure and ground state.", "The magnetic order is undecided, since the lowest states are too close to rank with confidence. Only some starts reach its moments, and DFT often gives such a metal moments that the real one lacks, so this one's may not be real."]}, "run_times": {"this_property": ["HSE06 single point with band energies, 2 runs (32 atoms, 54 k-points, bands at 15 k-points, spin-polarised): 3.4 to 4.5 min each on 32 vCPUs (Intel Xeon).", "PBEsol+U single point, 4 runs (32 atoms, 8 k-points, spin-polarised): 13 to 39 s each on 4 vCPUs (Intel Xeon), summing to 96 s.", "PBEsol+U search for the lowest filling of the orbitals (32 atoms, 8 k-points, spin-polarised, light settings): 6.6 min on 4 vCPUs (Intel Xeon).", "PBEsol+U single point (32 atoms, 8 k-points, spin-polarised): 57 s on 4 vCPUs (Intel Xeon).", "PBEsol+U single point (32 atoms, 8 k-points, spin-polarised): 1.8 min on 16 vCPUs (AMD EPYC).", "Together these used 5.3 vCPU-hours."]}}